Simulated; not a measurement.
{"formula": "ThO2", "space_group": "Fm-3m", "property": "the band gap in LAK, TASK, mTASK or HLE17, semilocal stand-ins for a hybrid", "method": {"name": "a meta-GGA made for gaps, starting from the crystal as relaxed in r²SCAN", "program": "VASP 6.6.1", "settings": {"functional": "TASK"}, "run_in": "TASK", "in_general": "Each meta-GGA is self-consistent on the ground state's structure and magnetic order, without spin–orbit coupling. Against measured gaps, our mean signed errors for s–p semiconductors and for insulators over 4.5 eV were: TASK +0.1 and −0.5 eV, mTASK +0.4 and +0.5, LAK −0.2 and −2.4, HLE17 −0.3 and −1.7, and r²SCAN −0.6 and −2.5. All were low for oxides with empty d shells, and TASK averaged −0.7 in oxides and fluorides. VASP gives the levels, and our own scripts find the band edges. Any check in GPAW calls Libxc through a wrapper of our own for LAK and HLE17, and makes some of its PAW files afresh."}, "values": {"band_gap_in_TASK_in_eV": 5.76, "excess_of_the_least_direct_gap_over_the_band_gap_in_TASK_in_eV": 0.09}, "structure": {"cell": {"a": 5.602}, "sites": [["Th", "4a", 0, 0, 0], ["O", "8c", 0.25, 0.25, 0.25]], "relaxed_in": "r²SCAN", "starting_structure": "a measured one from the Crystallography Open Database"}, "notes_on_the_results": {"notes": ["Band gap in TASK, by VASP, on the structure that r²SCAN gave: 5.76 eV, indirect, from a point near k = (0.52, 0.52, 0) to a point near k = (0.67, 0.67, 0). At their nearest, the two edges' k-points lie 0.23 Å⁻¹ apart. The least direct gap is 5.85 eV, at a point near k = (0.6, 0.6, 0). Here k is in the reciprocal axes of the conventional cell.", "Band gap in r²SCAN itself, by our DFT code in the ground state: 4.91 eV, indirect, from a point near k = (0.52, 0.52, 0) to a point near k = (0.66, 0.66, 0)."]}, "run_times": {"this_calculation": ["VASP, TASK ground state and band-edge search (3 atoms, 6×6×6 k-mesh): 42 s on 16 vCPUs (AMD EPYC)."]}}